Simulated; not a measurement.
{"formula": "InAlAs2", "space_group": "R3m", "property": "point defect", "of": {"defect": "interstitial H"}, "method": {"name": "HSE06 supercell at one k-point, with the atoms held where r²SCAN+rVV10 left them after a search in PBEsol, and corrected for its size", "program": "VASP 6.6.1, with our DFT code for the band gap and the permittivities, and pydefect 0.10.1 for the correction", "known_error": "Hydrogen's levels were 0.09 eV from measured ones on average in eight semiconductors."}, "notes": ["Charges from +1 to −1 were calculated, in a supercell of 48 atoms whose images lie 11.0 Å apart. There, at one mean-value k-point, away from Γ, VASP relaxed 13 defect structures with PBEsol, and then, with r²SCAN+rVV10, the best at each charge that the defect held. A relaxation stops, often at its first step in the second functional, once it is predicted to gain under 4 meV more in the first or 8 meV in the second, and that gain is counted. One that runs out of steps may have up to 50 meV left. The size correction (after Kumagai and Oba) uses a static permittivity of 12.2.", "Only its likeliest places were calculated, so a lower one may have been missed. Only the nearest neighbours are listed, so longer bonds may be left out."], "caution": "The crystal's structure or ground state is in some doubt; see the notes after the results.", "structure": {"cell": {"a": 4.149, "c": 20.368}, "sites": [["In", "3a", 0, 0, 0], ["Al", "3a", 0, 0, 0.4989], ["As", "3a", 0, 0, 0.1293], ["As", "3a", 0, 0, 0.6186]], "relaxed_in": "r²SCAN+rVV10", "starting_structure": "a guess, made by putting other elements into another crystal's structure, and relaxing or resizing it with learned potentials"}, "values": {"host_band_gap_eV": 1.38, "stable_charges": [1, -1], "transition_levels": [{"charges": "+1/-1", "above_valence_band_eV": 0.62, "below_conduction_band_eV": 0.76}]}, "ground_state": {"method": "r²SCAN+rVV10", "program": "our DFT code", "energy_above_hull_meV_per_atom": 25, "magnetic_order": "none"}, "notes_on_the_results": {"notes": ["VASP then ran HSE06 on three of the defect's structures and on the perfect cell, with the atoms held. Those are the states that were stable in r²SCAN or might become so, and the hybrid hasn't tested any other charge. The valence-band top is the perfect cell's highest level, moved by r²SCAN's step from its k-point to the true top, and the gap of 1.4 eV is HSE06's by our DFT code.", "As the Fermi level rises through the gap, the defect's charge goes from +1 to −1. (+1/−1) lies 0.62 eV above the valence-band top and 0.76 eV below the conduction-band bottom. It takes more than one electron at once (negative U), and there the charge 0 lies 0.59 eV higher by a hydrogen-like estimate.", "Counting from the valence-band top, the study from r²SCAN+rVV10's energies, in the same gap, has (+1/−1) at 0.53 eV.", "At a charge of +1, it has 1 As at 1.51 Å. At a charge of −1, it has 1 Al at 1.67 Å.", "The remaining notes are on the crystal's structure and ground state.", "The crystal lies 25 meV per atom above another structure of this formula, one from Alexandria in space group I-42d.", "At its size, the gap in r²SCAN+rVV10 is typically 20 to 40% too narrow, by our tests, and can be under half the real one."]}, "run_times": {"this_property": ["Our DFT code, r²SCAN single point, 2 runs (4 atoms): 5 s (108 k-points) and 5 s (392 k-points) on 4 vCPUs (AMD EPYC).", "Our DFT code, r²SCAN single point with band energies, 3 runs (4 atoms): from 5 s (108 k-points, bands at 68 k-points) to 6 s (196 k-points, bands at 4 k-points) on 4 vCPUs (AMD EPYC), summing to 17 s.", "Our DFT code, HSE06 single point with band energies (4 atoms, 196 k-points, bands at 1 k-point): 26 s on 16 vCPUs (AMD EPYC).", "Our DFT code, r²SCAN DFPT Γ-point phonons, permittivity and Born charges with their ground state (4 atoms, 256 k-points, 1,372-point k-mesh for the density and further k-points of its own for the field's response): 38 s on 16 vCPUs (AMD EPYC).", "pydefect, finite-size charge corrections, 15 runs: 2 to 3 s each on 4 vCPUs (Intel Xeon), summing to 32 s.", "Its runs, timed or not, include those on the perfect crystal, and the semilocal search for the defect's structures."]}}